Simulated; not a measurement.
{"formula": "Pd3Bi", "space_group": "I4/mmm", "property": "Bader charges", "method": {"name": "r²SCAN, with Bader's analysis of the density", "program": "our DFT code", "known_error": "In our tests on over 100 crystals, our DFT code's and VASP's mean charges of an element differed by 0.01 e in the median, and by about 0.3 e at most, in perchlorates, where our DFT code's match a calculation with all the electrons."}, "notes": ["A Bader charge is not an oxidation state: in a salt it's usually smaller, and in an alloy it also counts how the atoms share the space.", "Our own script averages the atoms' charges, and gives any maximum of the density on a bond between two like atoms of a non-metal or metalloid to those atoms.", "Electrons between the atoms, as in an electride, count as an atom's unless the density has a maximum there.", "The values leave out spin–orbit coupling."], "caution": "The crystal's structure or ground state is in some doubt; see the notes after the results.", "values": {"mean_charges_e": {"Pd": -0.21, "Bi": 0.63}, "mean_basin_volumes_Å3": {"Pd": 16.7, "Bi": 19.1}}, "structure": {"cell": {"a": 4.115, "c": 8.173}, "sites": [["Pd", "2a", 0, 0, 0], ["Pd", "4d", 0, 0.5, 0.25], ["Bi", "2b", 0, 0, 0.5]], "relaxed_in": "r²SCAN", "starting_structure": "a calculated one from the Alexandria database"}, "ground_state": {"method": "r²SCAN", "program": "our DFT code", "energy_above_hull_meV_per_atom": 10, "magnetic_order": "none"}, "notes_on_the_results": {"notes": ["The remaining notes are on the crystal's structure and ground state.", "The crystal lies 10 meV per atom above another structure of this formula, one from the Materials Project in space group Pmma."]}, "run_times": {"this_property": ["Our DFT code, r²SCAN single point with Bader charges (4 atoms, 3,200 k-points): 24 s on 4 vCPUs (Intel Xeon)."]}}